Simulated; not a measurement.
{"material": "amorphous C₈₆B₈H₆ at 3.199 g/cm³", "family": "covalent amorphous films", "design": {"base": "C", "second": "H", "second_percent": 6, "third": "B", "third_percent": 8, "fourth": null, "fourth_percent": 0, "packing": 98}, "nominal_atomic_percent": {"B": 8.0, "C": 86.0, "H": 6.0}, "method": "One cell of this glass, which learned potentials quenched from the melt and DFT then relaxed. One cell's values scatter about the glass's. Springs hindered gas molecules from forming while it was hot, and where there is Si they also hinder any O from bonding to C or H. The density is an input. So fast a quench leaves far more dangling bonds than a real film has, and the composition may really crystallise or unmix. VASP then calculated the cells in r²SCAN+rVV10 at one k-point, without spin. A cell counts as relaxed if no force is over 0.15 eV/Å. A learned potential proposes how the ions follow a strain or a field, and directions in which it slides are pinned. That can leave one cell's modulus a fifth too high. The moduli are Voigt's averages, an upper bound. Neighbours are counted within 0.4 Å of the sum of their covalent radii but not across four-membered rings, and their means are over the atoms other than hydrogen. The mean bond length averages each kind of bond's median, and leaves out bonds to hydrogen. The formation energy is from the elements' crystals and molecules, whose runs had their own cutoff and k-meshes, with no correction. The electrons' responses are plain r²SCAN's. The spectrum is of independent electrons on a finer mesh, with the empty bands raised by HSE06's shift. The index is at 633 nm, from ε∞ in a finite field, with that spectrum's dispersion. A defect's absorption can pull a cell's index below √ε∞.", "check_against_measurements": {"summary": "Against measurements on deposited films, at their measured densities, this method's mean error, and its root-mean-square error in a change, were: Young's modulus 15% high and 31% (9 cases, and 4 with no value); index 31% high and 76% (10 cases, and 7 with no value); dielectric constant κ 4% low and 23% (13 cases, and 1 with no value). Over amorphous materials of all sorts, they were 1% high and 2% for 50 bond lengths, and 1% high and 13% for 53 coordination numbers. The index did no better than predicting no change. No formation energy or thermal conductivity was compared.", "properties": {"Young's modulus": {"bar": "missed, with an error in a change of 31%, against a bar of 22% and 143% for predicting no change", "least_change_taken_as_resolved": "37%"}, "dielectric constant κ": {"bar": "missed, with an error in a change of 23%, against a bar of 15% and 40% for predicting no change", "least_change_taken_as_resolved": "27%"}, "mean bond length": {"bar": "missed, with an error in a change of 2.7% among films, against a bar of 2% and 22% for predicting no change", "least_change_taken_as_resolved": "4%"}, "mean coordination number": {"bar": "missed, with an error in a change of 13% (15% among films), against a bar of 10% and 69% for predicting no change", "least_change_taken_as_resolved": "17%"}}, "failed": {"refractive index": "an error in a change of 76%, against a bar of 3.5% and 18% for predicting no change"}}, "atoms_in_the_cell": {"B": 8, "C": 87, "H": 6}, "density_g_per_cm3": 3.199, "youngs_modulus_gpa": 757.799, "mean_coordination": 3.895, "mean_bond_length_angstrom": 1.531, "formation_energy_ev_per_atom": 0.53, "pressure_gpa": 18.424, "refractive_index": 2.784, "bulk_modulus_gpa": 385.433, "shear_modulus_gpa": 323.206, "electronic_dielectric_constant": 7.178, "hse06_gap_between_levels_at_gamma_ev": 1.529, "failures": [], "structure_from_the_learned_potential": {"cubic_cell_side_angstrom": 8.389, "positions_angstrom": {"B": [[7.464, 2.012, 4.346], [2.926, 2.667, 0.432], [5.149, 2.146, 4.491], [4.836, 7.492, 0.016], [1.899, 4.854, 2.129], [5.642, 4.789, 2.912], [3.204, 3.38, 4.813], [5.215, 8.038, 2.653]], "C": [[5.516, 2.326, 2.985], [2.25, 0.446, 7.12], [5.861, 5.386, 5.818], [0.047, 7.811, 7.583], [4.369, 8.057, 5.228], [2.888, 0.119, 1.154], [3.911, 3.802, 0.089], [1.915, 5.278, 3.618], [1.743, 2.969, 4.534], [2.45, 5.812, 1.039], [3.846, 6.864, 5.609], [5.787, 3.254, 6.956], [7.066, 2.385, 2.756], [2.594, 0.614, 3.453], [1.463, 1.679, 3.608], [8.346, 2.634, 5.994], [0.539, 0.025, 5.229], [4.242, 3.504, 7.034], [4.833, 1.156, 2.243], [6.174, 7.611, 3.828], [1.299, 8.234, 8.007], [6.691, 7.737, 6.165], [8.16, 0.161, 2.85], [2.361, 6.941, 5.448], [1.326, 4.156, 7.441], [4.82, 5.96, 0.069], [5.174, 1.717, 0.773], [2.019, 7.599, 2.956], [4.387, 5.686, 3.162], [3.244, 0.616, 4.842], [7.732, 3.671, 0.494], [5.853, 8.346, 5.086], [3.685, 2.18, 6.764], [0.124, 4.838, 8.179], [1.712, 6.671, 4.063], [7.529, 3.529, 5.215], [0.069, 6.724, 1.348], [3.524, 3.543, 2.6], [1.002, 5.965, 0.425], [7.227, 4.882, 3.022], [6.249, 1.437, 5.201], [1.512, 6.106, 6.335], [0.818, 3.706, 2.441], [1.556, 2.831, 7.987], [7.037, 6.235, 6.229], [3.574, 0.147, 8.183], [6.28, 7.994, 0.411], [7.246, 5.877, 7.79], [1.335, 2.346, 2.266], [5.181, 3.237, 0.836], [6.29, 1.84, 6.689], [0.256, 0.978, 4.066], [0.265, 7.041, 4.531], [1.291, 2.504, 5.795], [1.15, 6.8, 7.602], [3.361, 1.105, 2.25], [6.432, 0.852, 0.904], [6.212, 3.961, 5.726], [3.552, 4.45, 6.051], [4.019, 1.513, 8.155], [3.826, 1.975, 5.229], [2.152, 1.983, 6.891], [8.121, 4.639, 4.462], [6.262, 3.826, 8.382], [3.643, 5.224, 0.309], [1.004, 4.133, 3.909], [7.575, 7.347, 3.463], [2.948, 7.144, 1.818], [4.987, 3.538, 2.298], [4.258, 6.924, 2.362], [7.766, 1.715, 6.99], [2.787, 2.453, 1.963], [3.244, 4.749, 3.285], [4.501, 5.629, 5.861], [6.035, 5.273, 8.315], [7.729, 3.71, 2.141], [0.499, 1.572, 1.213], [7.487, 6.246, 2.418], [7.518, 7.198, 0.168], [1.39, 0.319, 0.983], [2.192, 4.862, 6.667], [0.159, 2.372, 0.006], [7.961, 0.154, 6.437], [8.328, 5.914, 5.414], [2.079, 8.371, 5.698], [7.543, 1.199, 1.901], [0.816, 7.86, 2.047]], "H": [[5.448, 3.59, 4.953], [5.854, 6.613, 4.085], [6.535, 6.436, 1.913], [4.414, 6.134, 4.135], [5.714, 1.113, 7.2], [6.069, 7.887, 7.033]]}}, "structure_relaxed_by_dft": {"cubic_cell_side_angstrom": 8.389, "positions_angstrom": {"B": [[7.484, 1.98, 4.383], [2.928, 2.685, 0.469], [5.144, 2.091, 4.493], [4.783, 7.502, 8.263], [1.864, 4.862, 2.1], [5.664, 4.787, 2.929], [3.191, 3.37, 4.843], [5.402, 7.979, 2.414]], "C": [[5.53, 2.323, 2.991], [2.231, 0.463, 7.127], [5.905, 5.392, 5.738], [0.0, 7.819, 7.618], [4.381, 8.056, 5.212], [2.888, 0.115, 1.141], [3.892, 3.797, 0.067], [1.924, 5.287, 3.6], [1.74, 3.016, 4.575], [2.386, 5.785, 1.006], [3.879, 6.865, 5.598], [5.786, 3.259, 6.956], [7.087, 2.384, 2.812], [2.626, 0.609, 3.466], [1.484, 1.694, 3.672], [8.286, 2.654, 6.002], [0.559, 0.013, 5.264], [4.271, 3.487, 7.021], [4.884, 1.176, 2.207], [6.186, 7.614, 3.787], [1.275, 8.232, 8.026], [6.685, 7.726, 6.152], [8.185, 0.141, 2.887], [2.387, 6.939, 5.47], [1.333, 4.024, 7.243], [4.731, 5.968, 8.252], [5.166, 1.777, 0.726], [2.054, 7.589, 2.972], [4.395, 5.698, 3.079], [3.254, 0.617, 4.853], [7.715, 3.677, 0.505], [5.855, 8.344, 5.052], [3.682, 2.181, 6.772], [0.085, 4.831, 8.153], [1.739, 6.666, 4.088], [7.525, 3.547, 5.24], [0.06, 6.699, 1.37], [3.532, 3.547, 2.621], [0.961, 5.934, 0.424], [7.241, 4.861, 3.074], [6.254, 1.421, 5.198], [1.587, 6.113, 6.412], [0.821, 3.7, 2.453], [1.574, 2.815, 8.064], [7.05, 6.229, 6.21], [3.537, 0.167, 8.143], [6.156, 7.909, 0.62], [7.207, 5.875, 7.813], [1.347, 2.336, 2.304], [5.159, 3.294, 0.83], [6.272, 1.831, 6.702], [0.283, 0.974, 4.114], [0.292, 7.022, 4.563], [1.299, 2.83, 5.975], [1.108, 6.819, 7.628], [3.391, 1.09, 2.239], [6.339, 0.874, 1.018], [6.193, 3.951, 5.696], [3.62, 4.453, 6.027], [4.004, 1.536, 8.161], [3.822, 1.978, 5.235], [2.151, 1.998, 6.936], [8.128, 4.629, 4.458], [6.248, 3.834, 8.373], [3.397, 5.224, 8.357], [1.019, 4.138, 3.903], [7.601, 7.319, 3.486], [2.941, 7.115, 1.759], [4.996, 3.541, 2.32], [4.259, 6.879, 2.28], [7.74, 1.703, 6.986], [2.798, 2.442, 1.994], [3.241, 4.767, 3.254], [4.552, 5.626, 5.81], [5.957, 5.286, 8.269], [7.733, 3.697, 2.16], [0.494, 1.556, 1.246], [7.508, 6.211, 2.451], [7.459, 7.197, 0.232], [1.381, 0.316, 0.997], [2.46, 4.975, 6.929], [0.163, 2.373, 0.044], [7.951, 0.152, 6.448], [8.373, 5.878, 5.446], [2.088, 8.376, 5.713], [7.541, 1.19, 1.957], [0.833, 7.842, 2.061]], "H": [[5.458, 3.603, 4.923], [5.861, 6.624, 4.071], [6.557, 6.392, 1.949], [4.44, 6.253, 4.025], [5.689, 1.114, 7.228], [6.033, 7.84, 7.016]]}}, "run_times": ["melt and quenches on learned NEPs in LAMMPS, and an anneal on PET-MAD-S 1.6, 6 runs (101 to 107 atoms): 6,549 to 6,856 s each on 4 vCPUs (AMD EPYC).", "r²SCAN+rVV10 relaxation in VASP, 6 runs (101 to 107 atoms): 243 to 793 s each on 16 vCPUs (AMD EPYC, Intel Xeon).", "r²SCAN response to a field in VASP, 4 runs (101 to 102 atoms): 374 to 1,227 s each on 16 vCPUs (AMD EPYC, Intel Xeon).", "r²SCAN+rVV10 force constants in VASP, 2 runs (101 to 102 atoms): 456 to 496 s each on 16 vCPUs (AMD EPYC).", "r²SCAN+rVV10 elastic constants in VASP, 5 runs (101 to 107 atoms): 485 to 866 s each on 16 vCPUs (AMD EPYC, Intel Xeon).", "HSE06 levels in VASP, 4 runs (101 to 102 atoms): 43 to 85 s each on 16 vCPUs (AMD EPYC, Intel Xeon).", "r²SCAN optical spectrum in VASP, 4 runs (101 to 102 atoms): 158 to 276 s each on 16 vCPUs (AMD EPYC, Intel Xeon).", "r²SCAN+rVV10 force constants in VASP, with no result, 2 runs: 312 to 331 s each on 16 vCPUs (Intel Xeon).", "r²SCAN+rVV10 elastic constants in VASP, with no result: 475 s on 16 vCPUs (AMD EPYC)."]}